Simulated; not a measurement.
{"formula": "ZrNbSe4", "space_group": "C2/m", "property": "relaxed structure and formation energy", "method": {"name": "r²SCAN+rVV10", "program": "dft", "known_error": "On layered crystals in our tests, it missed measured formation enthalpies by 0.08 eV per atom and volumes by 1.9% on average. Its competing phases and elements may have used any of our builds. Put on one zero, their energies agreed within 0.13 meV per atom in nine of ten, but about one magnetic run in fifty ended in another state."}, "notes": ["A learned potential took the relaxation's first steps, and DFT finished it. No distortion of lower symmetry was looked for, except any that an order of spins or orbitals brings, so the crystal may be unstable against one.", "The hull is built from a list of measured and predicted phases of these elements, in the same method. Most of those were relaxed by a learned potential and then loosely by DFT, which in a few left the potential's cell as it was.", "In our tests the cohesive energies of 22 transition metals missed by 0.4 eV per atom on average, and a compound carries its elements' errors in proportion.", "The states at the Fermi level are averaged over about 0.1 eV.", "A label such as Se1 counts that element's sites, in the structure's order.", "The formation energy is relative to ω-Zr (lower in r²SCAN+rVV10 than its usual form), bcc Nb and trigonal Se.", "Our list of phases has no other structure of this formula, so none was compared."], "structure": {"cell": {"a": 13.903, "b": 3.621, "c": 6.307, "beta": 116.6}, "sites": [["Zr", "2a", 0, 0, 0], ["Nb", "2d", 0, 0.5, 0.5], ["Se", "4i", 0.1292, 0, 0.7879], ["Se", "4i", 0.3694, 0, 0.6955]], "relaxed_in": "r²SCAN+rVV10", "before_relaxation": {"source": "a guess, made by putting other elements into a structure that a learned potential had relaxed, and scaling its cell", "space_group": "C2/m", "cell": {"a": 15.045, "b": 3.581, "c": 6.238, "beta": 114.36}, "sites": [["Zr", "2a", 0, 0, 0], ["Nb", "2d", 0, 0.5, 0.5], ["Se", "4i", 0.1256, 0, 0.7854], ["Se", "4i", 0.3724, 0, 0.6999]]}}, "values": {"formation_energy_eV_per_atom": -1.229, "energy_above_hull_meV_per_atom": 60, "cohesive_energy_eV_per_atom": 5.16, "band_gap_eV": 0.0, "states_at_fermi_level_per_eV_per_atom": 0.4, "unenhanced_sommerfeld_coefficient_mJ_per_K2_per_mol_of_atoms": 0.95, "density_g_per_cm3": 5.85, "volume_Å3_per_atom": 23.66, "magnetic_order": "none", "dimensions_of_bonding": 2, "is_polar": false, "nearest_neighbours_Å": {"Nb–Se": 2.61, "Zr–Se": 2.67}, "neighbours": {"Zr": "6 Se (4 at 2.67 and 2 at 2.68 Å) [ZrSe₆ octahedron, angles 85 to 95°]", "Nb": "6 Se (2 at 2.61 and 4 at 2.62 Å) [NbSe₆ octahedron, angles 85 to 95°]", "Se1": "2 Nb at 2.62 Å and 1 Zr at 2.68 Å", "Se2": "1 Nb at 2.61 Å and 2 Zr at 2.67 Å"}, "shortest_distances_of_other_pairs_Å": {"Zr–Zr": 3.62, "Nb–Nb": 3.62, "Zr–Nb": 3.64}, "lowest_mixture_of_other_formulas": [{"formula": "NbSe2", "space_group": "P6_3/mmc", "share_of_atoms": 0.5, "formation_energy_eV_per_atom": -1.009, "structure_is_from": "the Materials Project"}, {"formula": "ZrSe2", "space_group": "P-3m1", "share_of_atoms": 0.5, "formation_energy_eV_per_atom": -1.57, "structure_is_from": "the Materials Project"}], "energy_above_that_mixture_meV_per_atom": 60}, "notes_on_the_results": {"notes": ["Through its 6 Se, Zr shares edges with 2 Zr and 4 Nb. Through its 6 Se, Nb shares edges with 4 Zr and 2 Nb.", "The strongest bonds, judged by their lengths, form layers, and the shortest contact between those is Se–Se at 3.61 Å.", "No lower state came from starting with parallel or opposed spins."]}, "run_times": {"relaxation_and_ground_state": ["The learned potential PET-MAD, first guess at the structure, which DFT may not use (6 atoms): 10 s on 4 vCPUs (AMD EPYC).", "r²SCAN+rVV10 single point, 5 runs (6 atoms): from 8 s (240 k-points, light settings) to 15 s (60 k-points, spin-polarised) on 4 vCPUs (AMD EPYC), summing to 55 s.", "r²SCAN+rVV10 single point, 7 runs (spin-polarised, light settings): from 5 s (6 atoms, 240 k-points) to 17 s (12 atoms, 144 k-points) on 16 vCPUs (AMD EPYC), summing to 74 s.", "r²SCAN+rVV10 relaxation, 2 runs (6 atoms): 9 s (240 k-points, 7 steps) and 18 s (648 k-points, 6 steps) on 16 vCPUs (AMD EPYC).", "r²SCAN+rVV10 single point with band energies (6 atoms, 384 k-points, bands at 414 k-points): 12 s on 16 vCPUs (AMD EPYC).", "Together these used 34 vCPU-minutes."]}}